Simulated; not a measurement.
{"material": "amorphous As₅Te₄₉Se₄₆", "nominal_atomic_percent": {"As": 5.0, "Se": 46.0, "Te": 49.0}, "how_its_cells_were_made": "A learned potential (a NEP) cooled 6 melts of about 99 atoms (starting temperature 1200 K) at 0.7 K/ps, under 0.3 GPa, and another, PET-MAD, annealed them. VASP, in r²SCAN+rVV10 without spin, then relaxed each glass's atoms and volume at 0 K. The melts were cooled under a load, which was chosen to bring six trial glasses near their measured densities. So fast a quench leaves more disorder than a real glass has, and the composition may really crystallise or unmix.", "cell": "Number 2 of 6. One cell's values scatter about the glass's.", "atoms_in_the_cell": {"As": 6, "Se": 46, "Te": 49}, "structure": {"method": "A learned potential's quench, last relaxed in r²SCAN+rVV10 by our DFT code.", "cubic_cell_side_angstrom": 14.911, "positions_angstrom": {"As": [[4.84, 11.26, 6.08], [5.26, 10.29, 9.14], [1.99, 8.85, 6.24], [3.24, 13.72, 3.42], [5.19, 13.79, 10.94], [7.31, 4.85, 11.94]], "Se": [[2.32, 1.76, 8.0], [14.84, 9.43, 5.12], [5.78, 6.62, 11.7], [4.52, 9.67, 4.3], [1.02, 1.91, 10.0], [12.19, 4.16, 6.05], [14.64, 1.46, 0.08], [5.3, 1.16, 8.91], [12.65, 13.23, 14.13], [9.94, 7.12, 7.6], [0.3, 4.66, 13.45], [11.69, 11.93, 5.21], [5.57, 9.44, 14.81], [8.59, 6.28, 3.72], [5.22, 12.54, 13.13], [13.73, 11.03, 11.14], [12.96, 9.06, 10.13], [4.51, 9.97, 11.43], [2.44, 11.53, 2.79], [13.54, 0.9, 3.34], [1.39, 14.44, 4.88], [9.41, 14.02, 12.82], [8.61, 1.77, 0.5], [1.0, 8.12, 8.3], [8.36, 11.17, 6.58], [5.08, 13.36, 4.93], [14.45, 4.36, 2.2], [14.25, 2.55, 12.93], [2.91, 13.43, 10.36], [12.03, 7.75, 6.69], [4.85, 6.0, 4.6], [7.59, 5.1, 14.42], [2.54, 11.17, 6.87], [12.29, 1.8, 8.71], [10.09, 10.19, 11.33], [5.08, 2.51, 4.87], [1.63, 13.1, 14.25], [10.62, 13.82, 2.14], [3.15, 4.92, 8.43], [6.1, 6.6, 6.55], [7.13, 8.82, 8.91], [12.06, 4.38, 2.14], [4.32, 7.48, 14.55], [6.54, 12.35, 9.55], [9.7, 1.43, 5.78], [2.93, 2.42, 3.95]], "Te": [[12.91, 10.63, 13.85], [13.88, 13.03, 8.01], [6.33, 1.8, 12.8], [14.85, 7.43, 3.47], [0.43, 9.17, 14.83], [14.12, 3.49, 9.28], [6.78, 9.94, 3.17], [11.06, 7.65, 14.9], [9.7, 5.71, 11.28], [7.93, 8.54, 11.41], [8.29, 8.91, 5.21], [1.22, 5.76, 5.25], [4.41, 2.52, 10.99], [6.74, 2.51, 2.97], [1.36, 8.17, 12.38], [6.45, 5.71, 2.61], [14.62, 3.16, 4.47], [12.98, 10.67, 2.0], [4.13, 3.59, 0.37], [10.68, 14.24, 10.68], [10.78, 1.96, 13.89], [2.54, 7.77, 1.54], [11.82, 6.21, 4.57], [2.72, 4.74, 2.6], [8.02, 8.34, 14.72], [13.91, 7.05, 11.49], [10.09, 5.03, 0.11], [8.28, 11.58, 12.46], [10.35, 2.93, 11.31], [8.43, 3.59, 5.28], [2.21, 14.16, 7.3], [11.31, 1.57, 2.29], [13.29, 14.2, 11.93], [0.55, 12.81, 1.62], [11.36, 11.84, 7.76], [2.11, 10.93, 11.13], [10.78, 8.96, 2.48], [9.28, 12.57, 4.59], [13.13, 0.43, 6.68], [3.11, 7.3, 9.43], [5.29, 14.7, 14.5], [7.84, 1.14, 9.42], [2.17, 0.7, 14.65], [10.0, 4.53, 7.62], [2.87, 4.72, 13.11], [5.66, 4.58, 8.0], [9.02, 10.9, 0.24], [8.25, 14.19, 1.13], [8.32, 14.63, 7.07]]}}, "density": {"method": "The volume that VASP's r²SCAN+rVV10 gave after the learned potential's quench.", "known_error": "It was about 4% under the measured density in 32 chalcogenide glasses and films.", "g_per_cm3": 5.18}, "thermal_conductivity": {"method": "Calculated by the harmonic theory of Allen and Feldman, in r²SCAN+rVV10 without spin, by our plane-wave PAW DFT code. That relaxed the cell's atoms again at its volume, to 0.003 eV/Å, and found its force constants by perturbation theory, at 300 eV and Γ. They were interpolated to 4×4×4 wavevectors. The long-ranged forces of the Born charges are left out in this cell, where the filled and empty levels at that k-point, which may be a defect's, lie within 0.5 eV, and the levels there are smeared by 0.05 eV. A mode's diffusivity sums its couplings to the others by the heat flux, and we gave that sum's delta function a Gaussian's standard deviation of 0.29 meV, which is four spacings of the lower half of the modes. The modes have Bose–Einstein statistics, and the structure is frozen at every temperature. Anharmonicity, the long free paths of sound waves, any electrons' heat and a film's interfaces are left out.", "known_error": "It usually reads low, and it failed its check on changes. For about 35 chalcogenide glasses and films at room temperature, it gave a median of about 0.75 of the measured value, and 0.6 to 1.15 for eight in ten. Most bulk selenides read about 0.7, as did Ge₂Sb₂Te₅, the best-measured film, while one laboratory's films and two Te-rich glasses mostly read high. It followed the changes among bulk Ge–Ga–Se glasses, but among like tellurides it did worse than assuming none. Other temperatures are unchecked, and many such glasses soften or crystallise below 600 K.", "cautions": ["Some of these results are doubtful; see the notes after them."], "at_300_k_w_per_m_k": 0.137, "along_x_y_and_z_at_300_k_w_per_m_k": [0.139, 0.155, 0.118], "by_temperature_w_per_m_k": {"100 K": 0.13, "150 K": 0.134, "200 K": 0.136, "250 K": 0.137, "300 K": 0.137, "400 K": 0.138, "500 K": 0.138, "600 K": 0.138}, "notes_on_the_results": {"cautions": ["In this cell, some interpolated modes away from Γ are imaginary, and are left out."]}}, "run_times": ["r²SCAN+rVV10 relaxation, perturbation theory and Allen–Feldman sums in our DFT code (101 atoms): 3,281 s on 16 vCPUs (AMD EPYC)."]}